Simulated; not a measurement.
{"formula": "FeOF", "space_group": "I4_1/a", "property": "magnetic ordering temperature, exchange couplings and magnons", "method": {"name": "r²SCAN linear response, with a classical Monte Carlo", "program": "The DFT code and UppASD 6.0.2"}, "notes": ["The spins are turned slightly, with all the electrons free to relax, and the energy is mapped on E = −Σ J e·e over pairs of unit vectors, so a positive J favours parallel spins.", "The magnons are from linear spin-wave theory without anisotropy.", "The response leaves out the U with which the crystal was relaxed.", "The Curie–Weiss temperature is much rougher than an ordering temperature, and can have the wrong sign where couplings compete.", "A coupling's neighbours are the number of such pairs that an atom of its first site has, on average.", "With the same couplings, quantum spins S would have mean-field and Curie–Weiss temperatures (S + 1)/S times as large as these classical ones.", "The remaining notes are on the crystal's structure and ground state.", "In our tests on oxides, the gap in r²SCAN with a U missed measured ones by 0.5 eV on average, and was about as often too wide as too narrow.", "r²SCAN+U can choose the wrong magnetic order, or give one to a crystal that really has none."], "caution": "The crystal's structure or ground state is in some doubt; see the notes after the results.", "structure": {"origin_choice": 2, "cell": {"a": 9.38, "c": 6.074}, "sites": [["Fe", "16f", 0.0116, 0.0143, 0.2333], ["O", "16f", 0.0958, 0.4017, 0.9955], ["F", "16f", 0.099, 0.4032, 0.504]], "relaxed_in": "r²SCAN+U (U = 2.5 eV on Fe)", "starting_structure": "a calculated one from the Materials Project"}, "values": {"neel_temperature_K": 631, "mean_field_temperature_K": 1080, "curie_weiss_temperature_K": -1310, "model_keeps_the_order": true, "magnon_bandwidth_meV": 128, "fastest_magnon_speed_km_per_s": 33, "slowest_magnon_speed_km_per_s": 18, "mean_spins_with_what_they_induce_μB": {"Fe": 4.71}, "chief_couplings": [{"pair": "Fe–Fe", "distance_Å": 2.85, "neighbours": 1, "spins": "parallel", "J_meV": -16.2}, {"pair": "Fe–Fe", "distance_Å": 3.26, "neighbours": 1, "spins": "parallel", "J_meV": -3.3}, {"pair": "Fe–Fe", "distance_Å": 3.4, "neighbours": 2, "spins": "opposed", "J_meV": -68.5}, {"pair": "Fe–Fe", "distance_Å": 3.51, "neighbours": 2, "spins": "opposed", "J_meV": -80.1}, {"pair": "Fe–Fe", "distance_Å": 3.79, "neighbours": 2, "spins": "opposed", "J_meV": -3.5}, {"pair": "Fe–Fe", "distance_Å": 3.91, "neighbours": 2, "spins": "opposed", "J_meV": -4.3}, {"pair": "Fe–Fe", "distance_Å": 6.29, "neighbours": 1, "spins": "parallel", "J_meV": -7.1}]}, "measured": ["Measured on FeOF (P42/mnm): Néel temperature 315 K.", "Measured on FeOF (P42/mnm): Néel temperature 317 K."], "ground_state": {"method": "r²SCAN+U", "program": "dft", "energy_above_hull_meV_per_atom": 10, "magnetic_order": "antiferromagnetic"}, "notes_on_the_results": {"notes": ["In this calculation it is an insulator. The moment on O (0.13 μB) counts as induced, and not as a spin. Induced moments are by Hirshfeld's partitioning.", "All of one atom's couplings add up to: Fe +280 meV. In such a sum each counts as positive where it favours this order. The model fades them out between 7 and 14 Å, and each sum is of the faded ones, though the chief couplings are given whole. In the model, parallel spins lie 309 meV per spin above this order, with the structure held.", "In the model this order is stable against every small turn, so no spiral, canting or other order lies lower.", "The response is on a k-mesh of 81 points, with a smearing of 0.05 eV.", "For Cr, Mn, Fe and Ni, r²SCAN's couplings are usually too strong (judging by Alaei et al., arXiv:2504.15764). Classical spins order too low, which partly hides that in the temperature.", "The remaining notes are on the crystal's structure and ground state.", "Another structure of this formula, one from the Materials Project in space group P4_2/m, lies 8 meV per atom below the crystal."]}, "run_times": {"this_property": ["r²SCAN single point (24 atoms, 48 k-points, spin-polarised, light settings): 4 s on 16 vCPUs (AMD EPYC).", "r²SCAN single point with exchange couplings (24 atoms, 81 k-points, spin-polarised): 4.2 min on 16 vCPUs (Intel Xeon).", "UppASD, classical Heisenberg Monte Carlo temperature scan with the model's ground state and spin waves (8 spins and 1,368 couplings per cell, supercells of some thousands of spins): 2.8 min on 2 vCPUs (AMD EPYC).", "Together these used 74 vCPU-minutes."]}}